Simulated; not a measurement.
{"property": "XPS core-level shifts at a defect", "host": "zinc-blende GaAs", "formula": "GaAs", "space_group": "F-43m", "defect": "an interstitial Mo", "symbol": "Mo_i(0)", "charge": 0, "series": ["Core-level shifts of the host's atoms around an interstitial guest in zinc-blende GaAs"], "method": "Every value is calculated by DFT, and not measured, in the plane-wave PAW program VASP 6.6.1. The cell has 216 sites, on a lattice from r²SCAN in our DFT code, with one mean-value k-point, a cutoff of 410 eV, a finer grid for the density than usual and the PAW files As_GW, Ga_GW and Mo_sv. The Ga that gets a hole has Ga_d_GW instead, whose d shell is in the valence, both with the hole and without, but not in the relaxation or the table of atoms. The start is the lowest state of this charge in an earlier search of many sites, shapes and spins, in r²SCAN and HSE06. Its relaxation is in the meta-GGA r²SCAN, as a closed shell. That state's bonds, charges and core levels are used to choose at most three atoms, within 5.5 Å of the defect. On that structure, r²SCAN, the screened hybrid HSE06 and the GGA PBEsol give each one's binding energy as the difference of two total energies (ΔSCF), without and with a whole core hole. Its electron leaves the cell, the valence electrons relax, and the atoms and the other core electrons are held. The hole has no spin, and there is no spin–orbit coupling. Such an energy holds a constant of the PAW file, so only its shift is given, from a reference in the same supercell. Our own code aligns each cell with the perfect one by its far atoms' core levels, and takes out the potential of a charged defect's images, as Kumagai and Oba's point charges (Phys. Rev. B 89, 195205) in the crystal's calculated static permittivity. Bader charges are from critic2, with the smooth valence density summed in the whole density's basins, so they can differ from all-electron ones. The warm-ups start from neutral atoms' density, which in a charged cell draws a harmless warning from VASP's mixer (BRMIX).", "definitions": "A positive shift is to a higher binding energy. It's that between two peaks of one sample, with one Fermi level, in the limit of few defects. A defect that moves the Fermi level also moves all the peaks together, which isn't counted. A charged defect's own potential is counted, with no screening by free carriers or by a nearby defect of the other sign. The initial-state part is from the Kohn–Sham core level in the ground state, and the screening part is the rest, which is negative where the electrons screen the hole better than at the reference. The final state is the one that an SCF with a closed shell reached, and there are no satellites, widths or intensities. Few atoms lie beside a dilute defect, so a shift doesn't show that its peak could be seen. A small v is a vacancy.", "lab_check": "This method missed its lab check, whose mark was a mean miss of 25%. On 36 shifts of a host's atom with one or two known bonds changed, r²SCAN's mean miss was 0.63 eV, or 56% of the measured shifts' mean size (59% in HSE06 and 52% in PBEsol). Of the 34 that were measured at 0.3 eV or more, it gave 33 the right sign and 1 almost no shift, but it gave the smaller shift of Si–H in silicon the wrong sign. All are lines of O, C, Si, Ge or As, so no metal's line was checked, and none was measured at a lone defect in a bulk crystal. They are of the same bond at a surface, at an interface or in a film, where its strain, screening and charge differ. Our shift was too large in 13 of the 14 where our defect was charged (mostly O–H), and too small in 15 of the 22 where it was neutral. On 6 shifts between two forms of a guest, mostly in heavily doped or implanted samples, r²SCAN's mean miss was 2.55 eV (89%), with every sign right. Most of that miss is from two shifts in SiO₂ between forms of opposite charge, which it made about 2.5 times too large.", "known_error": "In our tests in r²SCAN, a cell about twice as large moved 35 shifts at 16 charged defects by a mean 0.02 eV (1.5% of their mean size) and at most 0.08, and 12 shifts at 6 neutral ones by a mean 0.04 eV (6%) and at most 0.15, at a deep defect in silicon. A cutoff of 600 eV with harder PAW files for the light elements moved 20 shifts by a mean 0.01 eV (0.7%). Like atoms' core levels in the perfect cells differ by up to 0.04 eV, and mostly by under 0.01, so a shift of under 0.1 eV means little. Searching 47 defects again, with three times the random moves, found a state that was over 0.1 eV lower at 5 of their 154 stable charges (3%), all in oxides.", "notes": ["Mo's own line isn't given, as this defect is the reference for Mo's other forms in this crystal.", "With one k-point, atoms that should be alike beside a deep defect in silicon can differ in their places and shifts, and the most shifted of them is the one given. This host's narrow gap probably gives it the same error.", "This PAW file for As freezes the shallow 3d shell that holds the hole, which can put its shifts off, above all beside O or F. "], "lines": [{"line": "Ga 2p", "atom": "Ga2", "which": "the Ga whose bonds the defect changes most, or one of several such, which is on or near a site of its own, 2.6 Å from the nearest part of the defect", "neighbours_in_r²SCAN": "4 As at 2.41 to 2.50 Å and 1 Mo at 2.56 Å", "Bader_charge_in_r²SCAN_e": 0.6, "against": "the line of Ga in the perfect crystal", "shift_eV": {"r²SCAN": -0.18, "HSE06": -0.17, "PBEsol": -0.17}, "agreement_between_methods": "The three methods agree on the sign. They span 0.01 eV, or 6% of their mean size.", "parts_in_r²SCAN_eV": {"initial_state": -0.09, "screening": -0.09}, "alignment_and_images_included_in_r²SCAN_eV": 0.05, "reference_sites_in_r²SCAN": [{"neighbours": "4 As at 2.45 Å", "Bader_charge_e": 0.67}]}, {"line": "As 3d", "atom": "As9", "which": "the As whose bonds the defect changes most, or one of several such, which is on or near a site of its own, 2.9 Å from the nearest part of the defect", "neighbours_in_r²SCAN": "4 Ga at 2.44 to 2.51 Å and 1 Mo at 2.86 Å", "Bader_charge_in_r²SCAN_e": -0.73, "against": "the line of As in the perfect crystal", "shift_eV": {"r²SCAN": -0.08, "HSE06": -0.09, "PBEsol": -0.06}, "agreement_between_methods": "The three methods agree that it's within 0.1 eV of zero. They span 0.03 eV.", "parts_in_r²SCAN_eV": {"initial_state": -0.01, "screening": -0.07}, "alignment_and_images_included_in_r²SCAN_eV": 0.05, "reference_sites_in_r²SCAN": [{"neighbours": "4 Ga at 2.45 Å", "Bader_charge_e": -0.67}]}], "structure_in_r²SCAN": {"shape": "One Mo lies between the sites, with 4 Ga at 2.56 to 2.57 Å and 6 As at 2.85 to 2.86 Å.", "largest_force_eV_per_Å": 0.03, "triplet_above_the_closed_shell_at_this_structure_and_k_point_eV": 0.85, "primitive_cell_Å": ["2.8340 -2.8341 0.0000", "-2.8340 0.0000 -2.8340", "2.8340 2.8341 0.0000"], "supercell_matrix": [[3, 6, 3], [3, 0, 3], [3, 0, -3]], "nearest_image_Å": 17}, "run_times": ["r²SCAN relaxation in VASP, with core levels and a triplet's single point (217 atoms): 1,642 s on 16 vCPUs (AMD EPYC).", "r²SCAN relaxation of the perfect cell in VASP, with core levels (216 atoms): 655 s on 16 vCPUs (AMD EPYC).", "r²SCAN single point in VASP, and its Bader charges in critic2, 2 runs (216 to 217 atoms): 928 to 976 s each on 16 vCPUs (AMD EPYC).", "r²SCAN single points without a core hole and with each, in VASP, from a semilocal warm-up, 4 runs (216 to 217 atoms): 730 to 1,392 s each on 16 vCPUs (AMD EPYC, Intel Xeon).", "HSE06 single point without a core hole, in VASP, from a semilocal warm-up, 4 runs (216 to 217 atoms): 1,531 to 2,916 s each on 16 vCPUs (AMD EPYC, Intel Xeon).", "HSE06 single point with a core hole, in VASP, from a semilocal warm-up, 4 runs (216 to 217 atoms): 1,613 to 2,807 s each on 16 vCPUs (AMD EPYC, Intel Xeon).", "PBEsol single points without a core hole and with each, in VASP, from a semilocal warm-up, 4 runs (216 to 217 atoms): 564 to 702 s each on 16 vCPUs (AMD EPYC).", "PBEsol single point without a core hole, in VASP, from a semilocal warm-up (216 atoms): 140 s on 16 vCPUs (Intel Xeon)."]}